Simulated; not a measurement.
{"material": "amorphous SiO₂/largely crystalline HfO₂ with an oxide layer of 50% Ta and 50% Zr, at 10.9×10¹⁴ cations/cm²", "family": "thinner and thicker dipole layers between amorphous silica and largely crystalline hafnia", "design": {"dopant": "Ta", "codopant": "Zr", "share": 50, "cations": 12}, "added_cations_1e14_per_cm2": {"Ta": 5.44, "Zr": 5.44}, "method": "Learned potentials made this structure. NEP89 quenched the two films, and PET-MAD relaxed them, and then, with every mass set to 25 u, melted the middle of the stack at 5000 K, held it at 3200 K for 4.5 ps, cooled it to 1400 K in 9 ps and then to 100 K, and relaxed it. r²SCAN at 500 eV (PAW, Γ point, dipole correction) then relaxed it for up to 12 steps, towards 0.12 eV/Å. Atoms tagged 0 stayed where the potentials put them, and those tagged 2 moved as one body. The undoped stacks' and crystalline oxides' values were calculated beforehand in the DFT code, with the same PAW files. A threshold shift is the vacuum step of a blank, which is the same stack with a layer of HfO₂, less this stack's. The blank's layer has as many cations as this one. What HSE06 adds to the blank is taken from a blank with eight. No cell was tested for whether bonds still join the silica to the hafnia.", "check_against_measurements": "At this dose the method failed its check. With La, Al and Y, mean shifts from the blank were 0.37 V off, where predicting no shift gives 0.29, though the three came out in the measured order. From the stack with no layer, which wasn't the check's zero, they were 0.20 V off. The measured values were interpolated or scaled from other doses, and the other elements and quantities are unchecked at this one. Measured with Ta alone, in other stacks: about +0.1 V from a cap of unknown dose (Sato et al., VLSI Symposium 2008). No measured shift was compared for Zr.", "limits": "There is no silicon channel, gate metal or fixed charge, and the layer was put at the interface by hand. The potentials have no explicit long-range electrostatics. PET-MAD's energies favour large dipoles more than r²SCAN's do, so it probably exaggerates differences between layers. The slab's free faces can set its gap. The melt's height is fixed by an assumed volume for each oxide, which the added thickness mostly repeats.", "note": "This is one small glass. Its step scatters from glass to glass by 0.6 to 1.2 V, depending on the layer, so only the mean of many is a prediction. A state's shares are as the DFT code divides it among the atoms, and another division would give other shares.", "zero_of_the_shifts": "The blank only adds HfO₂ to HfO₂, which should shift nothing, yet its vacuum step lies 0.41 ± 0.05 V from that of the stack with no layer, for an unknown cause. So the zero of these shifts is unsure by about that much, and those from the blank were mostly more negative than the measured ones. This layer's mean shift is negative from the blank and positive from the stack with no layer, so the calculation doesn't show which way it moves a threshold.", "threshold_shift_of_all_cells_V": {"mean": -0.177, "standard_error": 0.065, "cells": 128, "mean_from_the_stack_with_no_layer": 0.232}, "r2SCAN": {"vacuum_step_hafnia_less_silica_eV": -0.556, "slab_gap_eV": 3.464, "highest_filled_state_shares": {"O": 0.95, "Si": 0.0, "Hf": 0.05, "Ta": 0.0, "Zr": 0.0}, "lowest_empty_state_shares": {"O": 0.35, "Si": 0.01, "Hf": 0.02, "Ta": 0.45, "Zr": 0.18}, "threshold_shift_V": -0.969, "largest_force_left_eV_per_angstrom": 0.106, "dopants": {"Ta": {"effective_coordination_number": 4.83, "oxygen_bond_angstrom": 1.93, "share_of_its_oxygens_on_Si": 0.37, "share_of_its_oxygens_on_Hf": 0.3}, "Zr": {"effective_coordination_number": 5.23, "oxygen_bond_angstrom": 2.083, "share_of_its_oxygens_on_Si": 0.26, "share_of_its_oxygens_on_Hf": 0.35}}, "Si_O_Si_bridges": 40, "oxygens_on_one_Si": 16, "O_O_bonds": 0}, "structure_from_the_learned_potentials": {"cell_angstrom": [10.5, 10.5, 31.0], "elements": "O O Si Si O O O O O Si O O O Si Si Si O O Si O Si O O Si O Si O Si O O O O O O O Si Si O Si O Si Si Si O O O Si Si O Si O O O O Si O O Si O O O O O O Si O O O O O Si O Hf O O O O Hf Hf Hf O O O O O Hf O Hf O Hf O O O O Hf Hf O O Hf O O O Hf Hf Hf O O O O Hf O O Hf O O Hf Hf O O O O O O O O Hf O Hf O O O O Hf O O O Hf Hf O Hf O O Hf O Ta O O O O Zr O Ta O O O Ta Ta O Zr O O O O O O Zr Zr O O Zr Zr O Ta O O Ta O O O O O O O", "tags": "010111000101001111101011001110110110000000100001010000011011101101010011221212221111212121112222121211121222112221121122122111121112122122211212111111111111111111111111111111111111111", "positions_angstrom": [[4.548, 9.423, 6.468], [9.826, 3.33, 9.594], [1.286, 8.733, 9.077], [0.073, 1.913, 9.996], [5.69, 2.787, 13.198], [3.543, 0.794, 10.759], [8.358, 1.677, 8.638], [8.595, 7.397, 7.931], [8.01, 4.345, 7.743], [4.853, 7.175, 10.186], [7.079, 8.586, 5.978], [0.723, 2.091, 11.478], [4.397, 6.359, 8.855], [4.321, 5.8, 7.358], [6.652, 9.65, 12.947], [5.876, 3.171, 14.783], [9.123, 8.583, 10.496], [0.095, 6.987, 14.373], [1.086, 5.7, 14.366], [0.946, 1.65, 8.62], [9.357, 7.34, 9.41], [2.76, 8.645, 8.389], [5.95, 1.292, 9.875], [5.475, 3.805, 11.944], [8.089, 6.135, 5.752], [7.242, 4.876, 6.399], [7.74, 10.284, 11.946], [4.423, 1.864, 9.927], [4.691, 4.113, 15.324], [6.336, 0.711, 5.496], [4.724, 8.772, 9.997], [3.692, 7.139, 11.427], [6.229, 2.314, 7.535], [8.238, 6.021, 12.707], [4.662, 5.046, 12.519], [0.662, 1.818, 7.009], [0.393, 9.435, 6.402], [3.767, 2.085, 8.47], [6.037, 2.273, 5.938], [2.039, 2.406, 6.433], [8.977, 3.139, 8.207], [6.831, 1.205, 8.536], [0.245, 1.36, 12.884], [0.237, 0.528, 6.103], [6.647, 10.227, 7.915], [4.456, 2.57, 5.797], [3.451, 2.866, 7.052], [9.216, 9.998, 11.298], [1.895, 8.942, 5.96], [3.613, 6.221, 12.819], [9.952, 2.892, 6.924], [6.951, 3.549, 5.426], [3.434, 4.455, 7.335], [9.718, 8.455, 5.809], [8.378, 7.651, 6.344], [4.514, 3.217, 10.787], [2.103, 5.76, 13.087], [3.227, 8.516, 6.815], [9.666, 0.577, 10.218], [0.086, 4.41, 14.221], [1.526, 1.247, 13.851], [3.613, 6.975, 6.488], [6.888, 4.292, 11.29], [6.294, 6.746, 10.776], [6.135, 9.835, 6.418], [8.716, 6.038, 10.136], [0.512, 7.299, 9.253], [4.175, 7.04, 14.078], [0.296, 9.447, 8.015], [5.799, 5.492, 6.792], [7.56, 5.792, 11.26], [1.722, 9.305, 10.523], [1.468, 0.228, 24.044], [5.303, 8.982, 23.565], [8.779, 3.982, 21.667], [0.1, 0.231, 25.517], [1.329, 7.232, 21.949], [9.305, 1.977, 25.144], [1.467, 7.228, 24.043], [9.305, 8.976, 25.147], [8.851, 1.849, 19.552], [8.876, 1.598, 16.147], [1.558, 8.872, 19.968], [1.186, 2.102, 19.382], [5.348, 7.23, 25.523], [3.6, 4.964, 16.84], [8.16, 0.227, 25.573], [5.326, 5.609, 21.468], [2.58, 1.978, 23.76], [10.284, 5.195, 21.412], [6.402, 2.003, 19.971], [4.013, 7.239, 21.819], [0.1, 7.23, 25.518], [8.159, 3.728, 25.571], [4.052, 8.976, 25.148], [6.716, 7.228, 24.049], [3.766, 5.213, 20.258], [0.052, 5.483, 23.56], [2.212, 0.418, 20.057], [7.828, 1.978, 23.761], [3.734, 9.138, 15.77], [8.91, 9.398, 20.475], [5.141, 1.794, 21.499], [1.467, 3.728, 24.043], [7.799, 7.496, 20.192], [8.159, 7.227, 25.574], [5.348, 0.229, 25.522], [7.829, 5.479, 23.76], [3.892, 0.011, 21.278], [5.133, 8.952, 21.429], [7.83, 8.977, 23.761], [5.348, 3.729, 25.523], [4.052, 5.477, 25.149], [2.059, 4.342, 18.018], [1.376, 3.945, 21.796], [4.053, 1.976, 25.15], [7.488, 0.261, 19.636], [6.562, 7.331, 21.895], [0.053, 8.982, 23.561], [5.302, 5.482, 23.566], [6.468, 9.005, 19.845], [0.1, 3.729, 25.516], [2.907, 3.728, 25.571], [9.404, 7.04, 21.266], [3.096, 7.04, 17.679], [7.751, 3.665, 20.01], [4.214, 3.086, 17.827], [6.717, 0.227, 24.05], [6.467, 0.189, 21.834], [6.003, 3.706, 21.832], [6.835, 5.583, 20.106], [2.908, 0.227, 25.572], [2.604, 7.096, 20.342], [0.052, 1.982, 23.558], [2.581, 8.978, 23.757], [1.134, 0.139, 21.757], [9.304, 5.477, 25.145], [6.716, 3.728, 24.049], [5.301, 1.983, 23.565], [2.286, 3.779, 20.0], [7.445, 3.982, 17.928], [2.907, 7.227, 25.57], [0.11, 8.876, 21.445], [2.58, 5.478, 23.759], [7.186, 5.676, 17.223], [8.667, 10.249, 17.93], [5.333, 5.735, 17.475], [3.275, 1.196, 15.82], [8.983, 5.428, 16.088], [10.198, 9.007, 17.021], [6.225, 0.52, 17.831], [2.402, 10.289, 14.751], [4.134, 8.34, 19.626], [0.188, 7.277, 17.667], [7.016, 8.124, 13.397], [9.298, 3.389, 15.188], [4.545, 1.445, 17.181], [1.179, 5.715, 19.828], [5.547, 8.095, 14.964], [6.799, 6.537, 15.424], [9.574, 4.61, 19.339], [8.602, 8.872, 15.668], [3.462, 2.255, 20.518], [1.926, 5.508, 15.735], [8.004, 7.008, 18.248], [0.24, 5.293, 17.823], [7.488, 0.183, 16.228], [5.922, 1.846, 15.768], [2.735, 9.431, 13.104], [8.596, 6.969, 14.427], [10.125, 1.645, 18.054], [0.946, 9.521, 15.504], [3.513, 9.52, 11.327], [5.768, 8.42, 17.022], [0.737, 0.006, 18.018], [4.066, 8.612, 17.726], [3.593, 0.046, 18.269], [10.214, 10.318, 12.554], [5.166, 9.686, 12.392], [6.419, 10.146, 14.518], [7.426, 3.712, 14.891], [9.575, 2.158, 13.694], [10.396, 3.361, 16.825]]}, "structure_after_r2SCAN": {"cell_angstrom": [10.5, 10.5, 31.0], "elements": "O O Si Si O O O O O Si O O O Si Si Si O O Si O Si O O Si O Si O Si O O O O O O O Si Si O Si O Si Si Si O O O Si Si O Si O O O O Si O O Si O O O O O O Si O O O O O Si O Hf O O O O Hf Hf Hf O O O O O Hf O Hf O Hf O O O O Hf Hf O O Hf O O O Hf Hf Hf O O O O Hf O O Hf O O Hf Hf O O O O O O O O Hf O Hf O O O O Hf O O O Hf Hf O Hf O O Hf O Ta O O O O Zr O Ta O O O Ta Ta O Zr O O O O O O Zr Zr O O Zr Zr O Ta O O Ta O O O O O O O", "tags": "010111000101001111101011001110110110000000100001010000011011101101010011221212221111212121112222121211121222112221121122122111121112122122211212111111111111111111111111111111111111111", "positions_angstrom": [[4.548, 9.423, 6.468], [9.826, 3.322, 9.59], [1.286, 8.733, 9.077], [0.07, 1.902, 9.979], [5.712, 2.788, 13.058], [3.598, 0.778, 10.788], [8.358, 1.677, 8.638], [8.595, 7.397, 7.931], [8.01, 4.345, 7.743], [4.897, 7.206, 10.15], [7.079, 8.586, 5.978], [0.684, 2.047, 11.47], [4.397, 6.359, 8.855], [4.321, 5.8, 7.358], [6.733, 9.708, 12.75], [5.86, 3.202, 14.637], [9.102, 8.542, 10.462], [0.151, 6.968, 14.052], [1.079, 5.645, 14.138], [0.946, 1.65, 8.62], [9.367, 7.314, 9.392], [2.76, 8.645, 8.389], [5.947, 1.325, 9.868], [5.503, 3.822, 11.826], [8.089, 6.135, 5.752], [7.242, 4.876, 6.399], [7.622, 10.357, 11.597], [4.42, 1.874, 9.921], [4.666, 4.165, 15.116], [6.336, 0.711, 5.496], [4.775, 8.807, 9.969], [3.718, 7.176, 11.378], [6.229, 2.314, 7.535], [8.211, 5.956, 12.632], [4.783, 5.126, 12.412], [0.662, 1.818, 7.009], [0.393, 9.435, 6.402], [3.767, 2.085, 8.47], [6.037, 2.273, 5.938], [2.039, 2.406, 6.433], [8.977, 3.139, 8.207], [6.831, 1.205, 8.536], [0.1, 1.343, 12.845], [0.237, 0.528, 6.103], [6.647, 10.227, 7.915], [4.456, 2.57, 5.797], [3.451, 2.866, 7.052], [9.164, 9.994, 11.175], [1.895, 8.942, 5.96], [3.65, 6.201, 12.737], [9.952, 2.892, 6.924], [6.951, 3.549, 5.426], [3.434, 4.455, 7.335], [9.718, 8.455, 5.809], [8.378, 7.651, 6.344], [4.463, 3.253, 10.729], [2.165, 5.635, 12.907], [3.227, 8.516, 6.815], [9.739, 0.514, 10.106], [0.078, 4.362, 14.011], [1.329, 1.223, 13.868], [3.613, 6.975, 6.488], [6.896, 4.262, 11.115], [6.341, 6.762, 10.698], [6.135, 9.835, 6.418], [8.754, 5.99, 10.079], [0.512, 7.299, 9.253], [4.129, 7.028, 14.028], [0.296, 9.447, 8.015], [5.799, 5.492, 6.792], [7.576, 5.756, 11.176], [1.721, 9.306, 10.518], [1.406, 0.273, 23.802], [5.241, 9.028, 23.323], [8.687, 4.041, 21.45], [0.038, 0.277, 25.275], [1.247, 7.279, 21.74], [9.243, 2.023, 24.902], [1.406, 7.273, 23.801], [9.243, 9.022, 24.905], [8.782, 1.89, 19.402], [8.816, 1.659, 16.023], [1.489, 8.877, 19.747], [1.13, 2.225, 19.155], [5.286, 7.276, 25.281], [3.606, 5.086, 16.587], [8.098, 0.273, 25.331], [5.281, 5.647, 21.231], [2.518, 2.023, 23.518], [10.217, 5.223, 21.182], [6.317, 2.054, 19.734], [3.953, 7.295, 21.634], [0.039, 7.276, 25.276], [8.098, 3.774, 25.329], [3.99, 9.022, 24.906], [6.655, 7.274, 23.807], [3.718, 5.279, 20.051], [-0.009, 5.529, 23.318], [2.11, 0.47, 19.78], [7.766, 2.024, 23.519], [4.012, 9.451, 15.532], [8.827, 9.45, 20.297], [5.066, 1.823, 21.259], [1.406, 3.774, 23.802], [7.744, 7.524, 19.95], [8.097, 7.272, 25.332], [5.286, 0.275, 25.28], [7.767, 5.524, 23.518], [3.841, 0.018, 20.962], [5.07, 8.98, 21.177], [7.769, 9.023, 23.519], [5.287, 3.775, 25.281], [3.99, 5.523, 24.907], [2.121, 4.499, 17.824], [1.325, 3.997, 21.573], [3.991, 2.022, 24.908], [7.423, 0.304, 19.464], [6.513, 7.374, 21.644], [-0.008, 9.028, 23.319], [5.24, 5.528, 23.324], [6.397, 9.019, 19.55], [0.038, 3.775, 25.274], [2.846, 3.774, 25.329], [9.365, 7.078, 20.976], [3.283, 7.262, 17.054], [7.69, 3.702, 19.789], [4.242, 3.17, 17.657], [6.655, 0.272, 23.808], [6.401, 0.214, 21.575], [5.932, 3.746, 21.589], [6.781, 5.624, 19.857], [2.846, 0.273, 25.33], [2.532, 7.134, 20.192], [-0.009, 2.028, 23.316], [2.519, 9.024, 23.515], [1.074, 0.19, 21.492], [9.242, 5.523, 24.904], [6.654, 3.774, 23.807], [5.24, 2.029, 23.323], [2.256, 3.832, 19.79], [7.47, 4.019, 17.686], [2.845, 7.273, 25.328], [0.043, 8.926, 21.214], [2.518, 5.524, 23.517], [7.193, 5.71, 16.973], [8.662, 10.292, 17.791], [5.361, 5.798, 17.293], [3.15, 1.391, 15.717], [9.032, 5.471, 15.874], [10.232, 9.032, 16.972], [6.192, 0.543, 17.653], [2.42, 10.386, 14.71], [4.087, 8.248, 19.357], [0.244, 7.281, 17.505], [7.218, 8.221, 13.211], [9.26, 3.435, 15.046], [4.519, 1.526, 17.01], [1.133, 5.759, 19.628], [5.58, 8.185, 14.666], [6.826, 6.61, 15.189], [9.57, 4.582, 19.135], [8.746, 8.899, 15.54], [3.391, 2.285, 20.294], [1.865, 5.499, 15.537], [8.037, 7.022, 18.01], [0.245, 5.311, 17.621], [7.49, 0.16, 16.088], [5.857, 1.864, 15.591], [2.711, 9.516, 13.04], [8.671, 7.037, 14.263], [10.049, 1.729, 17.904], [1.143, 9.45, 15.572], [3.504, 9.493, 11.306], [5.978, 8.553, 16.684], [0.708, 0.099, 17.984], [4.286, 8.715, 17.503], [3.592, 0.063, 18.067], [10.044, 10.31, 12.512], [5.157, 9.459, 12.493], [6.655, 10.314, 14.261], [7.367, 3.809, 14.814], [9.404, 2.178, 13.548], [10.409, 3.395, 16.63]]}, "run_times": ["melt and quench of 2 cells with the learned potential PET-MAD, 64 runs (183 atoms): 2,191 to 5,471 s each on 4 vCPUs (AMD EPYC, Intel Xeon).", "r²SCAN relaxation, 128 runs (183 atoms): 156 to 1,100 s each on 16 vCPUs (AMD EPYC, Intel Xeon).", "HSE06 single point, 4 runs (183 atoms): 549 to 808 s each on 16 vCPUs (AMD EPYC)."]}